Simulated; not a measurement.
{"formula": "Sc3Zr3In", "space_group": "P6_3/m", "property": "Bader charges", "method": {"name": "r²SCAN, with Bader's analysis of the density", "program": "our DFT code", "known_error": "In our tests on over 100 crystals, our DFT code's and VASP's mean charges of an element differed by 0.01 e in the median, and by about 0.3 e at most, in perchlorates, where our DFT code's match a calculation with all the electrons."}, "notes": ["A Bader charge is not an oxidation state: in a salt it's usually smaller, and in an alloy it also counts how the atoms share the space.", "Our own script averages the atoms' charges, and gives any maximum of the density on a bond between two like atoms of a non-metal or metalloid to those atoms.", "Electrons between the atoms, as in an electride, count as an atom's unless the density has a maximum there."], "caution": "The crystal's structure or ground state is in some doubt; see the notes after the results.", "values": {"mean_charges_e": {"Sc": 1.12, "Zr": -0.45, "In": -1.96}, "mean_basin_volumes_Å3": {"Sc": 15.1, "Zr": 27.5, "In": 36.3}, "electrons_outside_the_atoms_per_formula_unit": 0.03}, "structure": {"cell": {"a": 8.59, "c": 5.148}, "sites": [["Sc", "6h", 0.4733, 0.0984, 0.25], ["Zr", "6h", 0.0624, 0.8264, 0.25], ["In", "2c", "1/3", "2/3", 0.25]], "relaxed_in": "r²SCAN", "starting_structure": "a calculated one from the Alexandria database"}, "ground_state": {"method": "r²SCAN", "program": "our DFT code", "energy_above_hull_meV_per_atom": 83, "magnetic_order": "antiferromagnetic", "kind_of_order_is_decided_in_this_method": false}, "notes_on_the_results": {"notes": ["The density has maxima away from the nuclei, whose 0.03 electrons per formula unit belong to no atom.", "The remaining notes are on the crystal's structure and ground state.", "The magnetic order is undecided, since the lowest states are too close to rank with confidence. DFT often gives a metal weak moments that the real one lacks, so this one's may not be real."]}, "run_times": {"this_property": ["Our DFT code, r²SCAN single point with Bader charges (28 atoms, 180 k-points, spin-polarised): 5.5 min on 16 vCPUs (AMD EPYC)."]}}